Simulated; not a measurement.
{"formula": "Pd3Pt2In2", "space_group": "C2/m", "property": "orbital make-up of the electronic states", "method": {"name": "r²SCAN, with Löwdin's projections of the states", "program": "our DFT code", "known_error": "In our tests on 61 crystals, our DFT code and VASP agreed within 0.05 eV on a centre and 1 point on a share nine times in ten, but another choice of orbitals often changes a share by 10 to 60% of itself, and typically moves a centre by 0.1 eV, or by 0.3 for an early metal's d and 0.7 for a metal's p."}, "notes": ["Our DFT code projects the states on free atoms' orbitals, made orthogonal by Löwdin's method, and our own script averages over energy, so counts and shares are approximate.", "A shell's centre is the mean energy of the middle 80% of its filled states, over all its element's atoms, and its marks are the means around their 10% and 90% points. Its count includes its share of the bonds, so a formally empty shell has one too.", "Energies are from the Fermi level, and states are counted down to −12 eV, or −17 for In 5s and In 5p. A shell may have gaps between its marks, so its centre is a mean and needn't be a level. Weight in a distant band can pull a mark far out, and the centre too.", "Densities of states are of both spins, and are converged to about 5%, except beside narrow peaks and in dips. Those at the Fermi level are averaged over about 0.1 eV, so beside a steep edge they take in its tail.", "The rest of the states lies in shells that aren't named, such as most elements' outer s, or in no orbital, as between the atoms. Most metals' empty p shells aren't projected on, so their neighbours' counts and shares take in part of that weight.", "These states are calculated without spin–orbit coupling, which would split In 5p and Pt 5d."], "values": {"filled_shells": {"Pd 4d": {"electrons_per_atom": 9.4, "centre_eV": -2.74, "lower_mark_eV": -4.6, "upper_mark_eV": -1.0}, "Pt 5d": {"electrons_per_atom": 9.1, "centre_eV": -2.98, "lower_mark_eV": -5.0, "upper_mark_eV": -0.9}, "In 5s": {"electrons_per_atom": 1.1, "centre_eV": -6.64, "lower_mark_eV": -8.7, "upper_mark_eV": -2.0}, "In 5p": {"electrons_per_atom": 2.0, "centre_eV": -4.05, "lower_mark_eV": -6.9, "upper_mark_eV": -1.0}}, "states_at_the_fermi_level_per_eV_per_atom": 0.38, "mean_states_per_eV_per_atom_in_ranges_from_the_fermi_level": {"−1.5 to 0 eV": 0.99, "−0.3 to 0 eV": 0.39, "0 to 0.3 eV": 0.43, "0 to 1.5 eV": 0.34}, "shares_at_the_fermi_level_percent": {"Pd 4d": 34, "Pt 5d": 27, "In 5p": 21, "In 5s": 6, "the rest": 13}, "states_at_the_fermi_level_per_eV_per_atom_of_its_element": {"Pd 4d": 0.3, "Pt 5d": 0.36, "In 5s": 0.074, "In 5p": 0.27}}, "structure": {"cell": {"a": 8.851, "b": 4.019, "c": 6.525, "beta": 100.22}, "sites": [["Pd", "2a", 0, 0, 0], ["Pd", "4i", 0.2856, 0, 0.8513], ["Pt", "4i", 0.1389, 0, 0.4258], ["In", "4i", 0.4216, 0, 0.2702]], "relaxed_in": "r²SCAN", "starting_structure": "a calculated one from the Alexandria database"}, "ground_state": {"method": "r²SCAN", "program": "our DFT code", "energy_above_hull_meV_per_atom": 50, "magnetic_order": "none"}, "notes_on_the_results": {"notes": ["Within 1.5 eV of the Fermi level the density of states, per eV and atom and averaged over about 0.1 eV, is highest (1.84) at the lower end of that range. Within 1.5 eV of the Fermi level it is lowest (0.26) at the upper end of that range."]}, "run_times": {"this_property": ["Our DFT code, r²SCAN single point with density of states (7 atoms, 600 k-points, 3,240-point k-mesh for the density of states): 33 s on 16 vCPUs (AMD EPYC)."]}}